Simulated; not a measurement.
{"material": "TiAl(101) on BN(0001) (layered boron nitride structure)", "family": "metal films on ceramics with which they would react", "design": {"metal": "TiAl(101)", "substrate": "hBN(0001)"}, "interface": "TiAl(101) on BN(0001) (layered boron nitride structure)", "metal_structure": "L1₀", "model": "A clean film on a clean face, at 0 K. It is strained to a common cell with at least six of its atoms to a layer, and never to a smaller one or a multiple of that, even where the two lattices match, so it usually meets the face at many different sites. The work of adhesion is the work to part them, or twice the metal's surface energy if that is less. The contact angle follows from it by the Young–Dupré equation.", "method": "r²SCAN+rVV10 with PAW at 450 eV, in the DFT code. The learned potential PET-MAD searched for the face's reconstruction and the film's placing, and DFT relaxed the lowest that it found, with the ceramic's lower half held and the film's outer layers rigid. There is no dipole correction. Each material's crystal and surface energy, and an insulator's band edges, were calculated once beforehand, and aren't among this design's timed runs.", "check_against_measurements": {"summary": "This method failed its check. On 45 pairs that would react, changes in the work of adhesion were 1.3 J/m² from those of liquid drops, mostly read at second hand, where 0.45 was allowed and predicting none gives 0.94. Under half of the large changes had the right sign. The drops' works were divided by 0.78, for temperature. A real drop lies on the products of its reaction, while this film lies on the unreacted crystal. The angle was not scored, and the height and any barrier are unchecked.", "properties": {}}, "warnings": ["The film is perfectly ordered, and none of its elements is let gather at a face. Its contact angle is only formal."], "work_of_adhesion_J_per_m2": 0.33, "work_to_part_J_per_m2": 0.33, "work_to_part_before_sides_relax_J_per_m2": 0.34, "work_to_part_by_PET_MAD_J_per_m2": 0.06, "given_back_as_sides_relax_J_per_m2": {"film": 0.0, "ceramic": 0.01}, "contact_angle_degrees": 147, "metal_surface_energy_J_per_m2": 2.05, "ceramic_surface_energy_mean_of_both_faces_J_per_m2": 0.2, "first_layer_above_highest_ceramic_atom_angstrom": 3.8, "first_layer_to_nearest_ceramic_atom": {"Al–B": {"least_angstrom": 3.79, "mean_angstrom": 3.95, "film_atoms": 3, "film_atoms_near_the_least": 3, "near_means_within_angstrom": 0.35}, "Al–N": {"least_angstrom": 3.83, "mean_angstrom": 3.95, "film_atoms": 3, "film_atoms_near_the_least": 3, "near_means_within_angstrom": 0.35}, "Ti–B": {"least_angstrom": 3.92, "mean_angstrom": 4.03, "film_atoms": 3, "film_atoms_near_the_least": 3, "near_means_within_angstrom": 0.35}, "Ti–N": {"least_angstrom": 3.85, "mean_angstrom": 4.03, "film_atoms": 3, "film_atoms_near_the_least": 3, "near_means_within_angstrom": 0.35}}, "in_the_top_angstrom_of_a_cell_of_the_bare_face": "1 N and 1 B", "area_angstrom2": 43.3, "film_principal_strains": [0.0289, 0.0138], "angle_as_laid_between_film_shortest_in_plane_bond_and_face_shortest_repeat_degrees": 30.0, "k_mesh": [5, 3, 1], "electron_barrier_with_HSE06_edges_eV": 3.14, "ceramic_HSE06_gap_on_its_mesh_eV": 5.73, "barrier_range_over_the_middle_atoms_eV": 0.05, "barrier_definition": "The bulk's HSE06 conduction edge, lined up on the electrostatic potential at the slab's middle atoms, less the slab's r²SCAN+rVV10 Fermi level. The range is the span of those atoms' line-ups. That span is between single sites of a thin, relaxed slab, and isn't the mean's error. In 173 test designs the innermost atoms alone moved the mean by at most about 0.25 eV.", "bulk_HSE06_and_r2SCAN_edges_seconds_on_16_CPUs": 17, "crystals": ["TiAl is indexed in P4/mmm, with a = 2.806 Å, c = 4.057 Å, as DFT relaxed it. It started from the Materials Project's entry mp-1953, which PET-MAD relaxed first."], "structure_relaxed_by_PET_MAD": {"cell_angstrom": [[5.001, 0.0, 0.0], [-0.0, 8.662, 0.0], [0.0, 0.0, 32.852]], "elements": ["B", "B", "B", "B", "B", "B", "B", "B", "N", "N", "N", "N", "N", "N", "N", "N", "B", "B", "B", "B", "B", "B", "B", "B", "N", "N", "N", "N", "N", "N", "N", "N", "B", "B", "B", "B", "B", "B", "B", "B", "N", "N", "N", "N", "N", "N", "N", "N", "B", "B", "B", "B", "B", "B", "B", "B", "N", "N", "N", "N", "N", "N", "N", "N", "Ti", "Ti", "Ti", "Al", "Al", "Al", "Ti", "Ti", "Ti", "Al", "Al", "Al", "Ti", "Ti", "Ti", "Al", "Al", "Al", "Ti", "Ti", "Ti", "Al", "Al", "Al"], "positions_angstrom": [[1.26, 0.726, 5.502], [3.761, 0.726, 5.502], [2.511, 2.892, 5.502], [1.26, 5.057, 5.502], [0.01, 2.892, 5.502], [3.761, 5.057, 5.502], [2.511, 7.223, 5.502], [0.01, 7.223, 5.502], [0.01, 1.448, 5.5], [2.511, 1.448, 5.5], [1.26, 3.614, 5.5], [0.01, 5.779, 5.5], [3.761, 3.614, 5.5], [2.511, 5.779, 5.5], [1.26, 7.944, 5.5], [3.761, 7.944, 5.5], [-0.0, 1.444, 8.813], [2.5, 1.444, 8.813], [1.25, 3.609, 8.813], [-0.0, 5.775, 8.813], [3.751, 3.609, 8.813], [2.5, 5.775, 8.813], [1.25, 7.94, 8.813], [3.751, 7.94, 8.813], [1.25, 0.722, 8.813], [3.751, 0.722, 8.813], [2.5, 2.887, 8.813], [1.25, 5.053, 8.813], [0.0, 2.887, 8.813], [3.751, 5.053, 8.813], [2.5, 7.218, 8.813], [0.0, 7.218, 8.813], [1.269, 0.715, 12.527], [3.769, 0.715, 12.527], [2.519, 2.881, 12.524], [1.269, 5.046, 12.529], [0.018, 2.881, 12.525], [3.769, 5.046, 12.529], [2.519, 7.211, 12.531], [0.018, 7.211, 12.529], [0.018, 1.437, 12.524], [2.518, 1.437, 12.525], [1.268, 3.602, 12.524], [0.018, 5.768, 12.528], [3.769, 3.602, 12.524], [2.518, 5.768, 12.53], [1.268, 7.933, 12.529], [3.769, 7.933, 12.528], [5.054, 1.383, 15.982], [2.553, 1.383, 15.983], [1.302, 3.55, 15.954], [5.054, 5.715, 15.914], [3.804, 3.55, 15.957], [2.553, 5.714, 15.917], [1.303, 7.879, 15.953], [3.803, 7.879, 15.952], [1.303, 0.661, 15.989], [3.803, 0.661, 15.98], [2.553, 2.827, 15.966], [1.302, 4.992, 15.913], [5.054, 2.828, 15.968], [3.804, 4.992, 15.924], [2.553, 7.158, 15.944], [5.054, 7.158, 15.919], [7.634, 3.086, 20.491], [7.634, 5.962, 20.519], [7.629, 8.852, 20.491], [5.147, 1.635, 20.386], [5.141, 4.518, 20.363], [5.146, 7.406, 20.39], [4.246, 3.078, 22.747], [4.254, 5.964, 22.751], [4.249, 8.853, 22.744], [6.751, 1.639, 22.724], [6.751, 4.52, 22.729], [6.753, 7.414, 22.731], [5.881, 3.08, 25.044], [5.881, 5.967, 25.044], [5.881, 8.855, 25.044], [8.382, 1.636, 25.044], [8.382, 4.524, 25.044], [8.381, 7.411, 25.044], [7.499, 3.08, 27.352], [7.499, 5.967, 27.352], [7.499, 8.855, 27.352], [4.999, 1.636, 27.352], [4.999, 4.524, 27.352], [4.999, 7.411, 27.352]]}, "structure_relaxed_by_DFT": {"cell_angstrom": [[5.001, 0.0, 0.0], [-0.0, 8.662, 0.0], [0.0, 0.0, 32.852]], "elements": ["B", "B", "B", "B", "B", "B", "B", "B", "N", "N", "N", "N", "N", "N", "N", "N", "B", "B", "B", "B", "B", "B", "B", "B", "N", "N", "N", "N", "N", "N", "N", "N", "B", "B", "B", "B", "B", "B", "B", "B", "N", "N", "N", "N", "N", "N", "N", "N", "B", "B", "B", "B", "B", "B", "B", "B", "N", "N", "N", "N", "N", "N", "N", "N", "Ti", "Ti", "Ti", "Al", "Al", "Al", "Ti", "Ti", "Ti", "Al", "Al", "Al", "Ti", "Ti", "Ti", "Al", "Al", "Al", "Ti", "Ti", "Ti", "Al", "Al", "Al"], "positions_angstrom": [[1.26, 0.726, 5.502], [3.761, 0.726, 5.502], [2.511, 2.892, 5.502], [1.26, 5.057, 5.502], [0.01, 2.892, 5.502], [3.761, 5.057, 5.502], [2.511, 7.223, 5.502], [0.01, 7.223, 5.502], [0.01, 1.448, 5.5], [2.511, 1.448, 5.5], [1.26, 3.614, 5.5], [0.01, 5.779, 5.5], [3.761, 3.614, 5.5], [2.511, 5.779, 5.5], [1.26, 7.944, 5.5], [3.761, 7.944, 5.5], [0.0, 1.444, 8.813], [2.5, 1.444, 8.813], [1.25, 3.609, 8.813], [0.0, 5.775, 8.813], [3.751, 3.609, 8.813], [2.5, 5.775, 8.813], [1.25, 7.94, 8.813], [3.751, 7.94, 8.813], [1.25, 0.722, 8.813], [3.751, 0.722, 8.813], [2.5, 2.887, 8.813], [1.25, 5.053, 8.813], [0.0, 2.887, 8.813], [3.751, 5.053, 8.813], [2.5, 7.218, 8.813], [0.0, 7.218, 8.813], [1.276, 0.717, 12.156], [3.777, 0.717, 12.156], [2.527, 2.883, 12.157], [1.276, 5.048, 12.156], [0.026, 2.883, 12.158], [3.777, 5.048, 12.156], [2.527, 7.214, 12.154], [0.026, 7.214, 12.154], [0.026, 1.439, 12.157], [2.527, 1.439, 12.158], [1.276, 3.604, 12.158], [0.026, 5.77, 12.154], [3.777, 3.604, 12.158], [2.527, 5.77, 12.155], [1.276, 7.936, 12.154], [3.777, 7.936, 12.154], [5.048, 1.449, 15.503], [2.546, 1.448, 15.513], [1.295, 3.615, 15.507], [5.048, 5.781, 15.472], [3.799, 3.615, 15.508], [2.546, 5.78, 15.473], [1.296, 7.945, 15.477], [3.798, 7.945, 15.478], [1.297, 0.727, 15.492], [3.797, 0.727, 15.5], [2.547, 2.893, 15.536], [1.296, 5.058, 15.474], [5.047, 2.892, 15.5], [3.797, 5.059, 15.483], [2.547, 7.224, 15.474], [5.047, 7.224, 15.459], [7.643, 3.043, 19.384], [7.645, 5.934, 19.393], [7.644, 8.82, 19.39], [5.159, 1.602, 19.287], [5.16, 4.488, 19.292], [5.159, 7.376, 19.287], [4.219, 3.045, 21.625], [4.221, 5.933, 21.626], [4.221, 8.82, 21.626], [6.723, 1.603, 21.605], [6.723, 4.488, 21.604], [6.724, 7.377, 21.606], [5.829, 3.046, 23.904], [5.829, 5.934, 23.904], [5.829, 8.821, 23.904], [8.329, 1.602, 23.904], [8.329, 4.49, 23.904], [8.329, 7.377, 23.904], [7.447, 3.046, 26.211], [7.447, 5.934, 26.211], [7.447, 8.821, 26.211], [4.947, 1.602, 26.211], [4.947, 4.49, 26.211], [4.947, 7.377, 26.211]]}, "notes_on_the_results": {"warnings": ["By PET-MAD's energies of known phases, these two would react, by 0.46 eV an atom. This is their contact before any new phase has grown."]}, "run_times": ["search of a film's placings with PET-MAD (88 atoms): 73 s on 16 vCPUs (Intel Xeon).", "r²SCAN+rVV10 relaxation of a slab, 5 runs (24 to 88 atoms): 28 to 449 s each on 16 vCPUs (AMD EPYC, Intel Xeon).", "r²SCAN+rVV10 levels of a slab (88 atoms): 27 s on 16 vCPUs (AMD EPYC)."]}